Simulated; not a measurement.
{"film": "amorphous Ga–Zn oxide (Ga:Zn = 2:1)", "defect": "an oxygen vacancy", "method": "Plane-wave PAW DFT in VASP 6.6.1, with the potentials In_d, Ga_d_GW, Zn, O and H, at 450 eV, in a periodic amorphous cell of about 72 metal atoms, made self-consistent at the one k-point (¼, ¼, ¼). Each run begins with a rough one in PBEsol, which in a charged cell gives a BRMIX warning, as it starts from neutral atoms. Every run is a single point at a structure that r²SCAN relaxed in our DFT code, in a cell that a learned potential had quenched. A defect's structure is a minimum from a search about one site. It needn't be the lowest there, nor its charge the stable one. The cell has one defect for about 100 O, and a uniform background cancels any charge. Its O are matched to the perfect film's by the least movement, which also names any vacant site, and a distance from the defect is from the nearest of that site and its H. The O K edge is the absorption of X-rays by one O's 1s electron, in the dipole approximation, as the mean of three polarisations. The cell is made self-consistent, without spin, with a whole 1s electron or half of one taken from that O and from the cell, in the meta-GGA r²SCAN or LAK. With that density held, the empty levels are found at four special k-points. A line's energy is its level, plus the cost in total energy of the whole hole in the same functional, plus one constant for each method, which puts crystalline ZnO's highest peak at 537.6 eV, the median of seven published spectra, which span 1.1 eV. Lines are Gaussians, 1 eV wide at half height, and there are no vibrations or excitations of a second electron. Everything is for 528 to 548 eV. The edge is where the cross-section first reaches 0.25 Mb, the mean energy is weighted by it, and a peak is a maximum that stands out by 3% of the highest. An initial-state shift is the depth of r²SCAN's 1s level with no hole, less the mean in the perfect cell. For that, the levels of the half of the atoms that lie furthest from the defect are aligned with the perfect cell's. The O is the hydroxyl's, or at a vacancy the one within 4 Å whose level the vacancy changes most, up or down. It's compared with the O at the same site of the perfect film. A film's spectrum would be the mean over all its O. The initial-state shifts aren't corrected for the charged defect's periodic images or background. In, Ga and Zn count as bonded to O within 2.65, 2.35 and 2.5 Å, and to H within 2.45, 2.2 and 2.25, and H to O within 1.3.", "film's_making": "The film is modelled by 8 cubic, periodic and stoichiometric cells of 168 atoms, with no surface and no hydrogen of their own. A learned potential cooled each from a melt, at 10 K/ps from 1,900 to 700 K, at no pressure. r²SCAN relaxed the cells to zero pressure, though a cube keeps a shear stress of about 1 GPa, and aged them: it put a vacancy (neutral, and +2) or a proton at each O, or a hydride beside each metal atom, relaxed, undid that and relaxed again, and kept any form that was over 0.04 eV lower with no O–O or metal–metal bond. A wider search can still find lower ones. A sputtered or ALD film isn't made so, and its structure may differ.", "known_errors": "At three sites in r²SCAN with a whole hole, a 3×3×3 mesh in place of the four k-points changed the cross-section by 1% on average, and moved the edge and peaks by at most 0.1 eV, though a faint peak can come or go. No larger cell was tried, and no second code has repeated a spectrum.", "lab_check": "Six measured peaks of crystalline β-Ga₂O₃, In₂O₃ and Mg(OH)₂ were compared with our nearest ones. On the scale that we had fixed beforehand, from the highest peaks of ZnO and MgO, r²SCAN's with a whole hole were 1.0 eV off on average, or 30% of the peaks' spacing, which misses our bar of 15%. That matched different peaks of MgO, so after seeing the spectra we set the scale here on ZnO alone. On it the miss is 0.5 eV (15%) with a whole hole in either functional, which is no fresh test. Half a hole does as well on the oxides, but gives no separate first peak in the hydroxide. The heights weren't checked, and we found no measured spectrum of a film like these or of a defect.", "series": "O K edges: oxygen vacancies in amorphous Ga–Zn oxide (Ga:Zn = 2:1)", "cell": {"name": "cell 2, site 87", "atoms_with_no_defect": "Ga48 Zn24 O96", "side_Å": 12.77, "film's_density_g/cm³": 5.08}, "charge": "+2", "metals_about_the_vacant_site_in_the_perfect_film": "GaZn2", "atoms_within_4_Å_of_the_defect_or_described_below,_by_their_numbers_in_this_cell,_xyz_in_Å": "the vacant site: 0.00 0.00 0.00; Ga 11: -0.99 1.42 0.77; O 92: -1.70 -0.29 0.80; O 166: 2.06 0.43 0.30; O 143: 0.09 2.71 0.02; Zn 59: 0.37 0.08 -2.83; Ga 1: 2.12 -0.41 1.93; O 82: 0.59 -1.10 2.68; Zn 49: 1.89 2.34 -0.42; O 147: -2.49 1.84 -0.31; Zn 53: -1.63 -1.36 2.31; O 87: -0.79 1.73 2.56; O 102: 1.91 1.28 -2.21; O 128: 1.22 -1.61 -2.54; Ga 9: 3.02 0.08 -1.23; O 90: -1.43 0.54 -2.90; Ga 46: -3.52 0.34 0.28; Zn 58: 0.09 -3.06 -2.07; Ga 35: -2.29 1.97 -2.14; Zn 71: -0.19 0.41 3.83", "O": "atom 166", "is": "the most changed O within 4 Å", "neighbours_(and_how_many_O_each_metal_has)": "Ga at 1.84 Å (4 O), Ga at 1.84 Å (4 O), Zn at 2.05 Å (4 O)", "from_the_defect_Å": 2.13, "in_the_perfect_film": "Ga at 1.86 Å (4 O), Ga at 1.90 Å (4 O), Zn at 2.08 Å (4 O), Zn at 2.11 Å (4 O)", "moved_from_there_Å": 0.87, "initial-state_shift_in_r²SCAN_eV": 0.28, "of_which_the_change_from_the_perfect_film_eV": -0.48, "absorption_in_the_perfect_film": {"cross-section_in_Mb_at_every_0.5_eV_from_528_eV": {"r²SCAN, whole hole": "0.00 0.00 0.00 0.00 0.00 0.00 0.00 0.01 0.04 0.10 0.26 0.63 1.16 1.48 1.25 0.96 0.84 0.86 0.93 0.84 0.69 0.65 0.63 0.63 0.55 0.48 0.48 0.47 0.45 0.45 0.44 0.45 0.43 0.41 0.43 0.46 0.43 0.37 0.36 0.38 0.39", "r²SCAN, half a hole": "0.00 0.00 0.00 0.00 0.00 0.00 0.00 0.02 0.05 0.13 0.27 0.48 0.88 1.22 1.20 1.05 1.01 1.14 1.22 1.03 0.86 0.78 0.80 0.80 0.69 0.65 0.63 0.58 0.58 0.55 0.54 0.56 0.55 0.54 0.52 0.50 0.47 0.44 0.44 0.45 0.44", "LAK, whole hole": "0.00 0.00 0.00 0.00 0.00 0.00 0.00 0.01 0.05 0.12 0.31 0.72 1.23 1.41 1.13 0.90 0.82 0.85 0.88 0.77 0.65 0.62 0.60 0.60 0.53 0.46 0.48 0.46 0.44 0.43 0.42 0.43 0.42 0.41 0.44 0.46 0.42 0.36 0.34 0.37 0.38"}, "peaks_in_eV_(and_Mb)": {"r²SCAN, whole hole": "534.5 (1.48), 537.0 (0.93), 545.5 (0.46)", "r²SCAN, half a hole": "534.7 (1.25), 536.9 (1.23), 539.2 (0.81)", "LAK, whole hole": "534.4 (1.43), 536.9 (0.88), 545.4 (0.46)"}, "edge_eV": {"r²SCAN, whole hole": 532.98, "r²SCAN, half a hole": 532.95, "LAK, whole hole": 532.9}, "mean_energy_eV": {"r²SCAN, whole hole": 538.92, "r²SCAN, half a hole": 539.29, "LAK, whole hole": 538.87}}, "absorption_with_the_defect": {"cross-section_in_Mb_at_every_0.5_eV_from_528_eV": {"r²SCAN, whole hole": "0.00 0.00 0.00 0.00 0.00 0.00 0.00 0.03 0.09 0.26 0.57 0.90 1.11 0.93 0.72 0.71 0.85 1.03 1.02 0.89 0.75 0.60 0.51 0.51 0.56 0.60 0.58 0.55 0.53 0.51 0.48 0.42 0.36 0.35 0.38 0.39 0.37 0.36 0.37 0.37 0.35", "r²SCAN, half a hole": "0.00 0.00 0.00 0.00 0.00 0.00 0.01 0.05 0.14 0.29 0.47 0.76 0.92 0.82 0.67 0.69 0.94 1.13 1.11 1.07 0.97 0.82 0.74 0.71 0.70 0.69 0.70 0.71 0.73 0.71 0.62 0.51 0.45 0.45 0.46 0.44 0.42 0.43 0.43 0.40 0.40", "LAK, whole hole": "0.00 0.00 0.00 0.00 0.00 0.00 0.01 0.04 0.11 0.32 0.66 0.98 1.07 0.84 0.69 0.71 0.85 0.99 0.93 0.79 0.68 0.57 0.50 0.51 0.57 0.60 0.57 0.53 0.49 0.48 0.46 0.42 0.36 0.35 0.38 0.38 0.36 0.35 0.37 0.37 0.35"}, "peaks_in_eV_(and_Mb)": {"r²SCAN, whole hole": "534.0 (1.11), 536.7 (1.06), 540.5 (0.61), 545.4 (0.39)", "r²SCAN, half a hole": "534.0 (0.92), 536.6 (1.13), 542.1 (0.73)", "LAK, whole hole": "533.8 (1.08), 536.6 (1.00), 540.4 (0.60), 545.3 (0.39)"}, "edge_eV": {"r²SCAN, whole hole": 532.48, "r²SCAN, half a hole": 532.39, "LAK, whole hole": 532.37}, "mean_energy_eV": {"r²SCAN, whole hole": 538.86, "r²SCAN, half a hole": 539.26, "LAK, whole hole": 538.82}}, "change_from_the_perfect_film_eV": {"edge": {"r²SCAN, whole hole": -0.51, "r²SCAN, half a hole": -0.56, "LAK, whole hole": -0.52}, "mean energy": {"r²SCAN, whole hole": -0.06, "r²SCAN, half a hole": -0.02, "LAK, whole hole": -0.06}}, "run_times": ["r²SCAN ground state, with core levels and field gradients, in VASP, 2 runs (167 to 168 atoms): 347 to 451 s each on 16 vCPUs (Intel Xeon).", "r²SCAN single point with a core hole, and its absorption at that density, in VASP, 2 runs (167 to 168 atoms): 1,684 to 2,449 s each on 16 vCPUs (AMD EPYC, Intel Xeon).", "r²SCAN single point with half a core hole, and its absorption at that density, in VASP, 2 runs (167 to 168 atoms): 1,405 to 1,776 s each on 16 vCPUs (AMD EPYC).", "LAK single point with a core hole, and its absorption at that density, in VASP, 2 runs (167 to 168 atoms): 2,436 to 2,744 s each on 16 vCPUs (AMD EPYC, Intel Xeon).", "LAK ground state, with core levels and field gradients, in VASP, 2 runs (167 to 168 atoms): 443 to 470 s each on 16 vCPUs (AMD EPYC)."]}